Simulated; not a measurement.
{"formula": "Sr10FeRu4O20", "space_group": "I4/m", "property": "relaxed structure and formation energy", "method": {"name": "r²SCAN+U (U = 2.5 eV on Fe)", "program": "dft", "known_error": "On oxides and halides with a U in our tests, it missed measured formation enthalpies by 0.03 eV per atom and volumes by 1% on average. Its competing phases and elements may have used any of our builds. Put on one zero, their energies agreed within 0.13 meV per atom in nine of ten, but about one magnetic run in fifty ended in another state."}, "notes": ["A learned potential took the relaxation's first steps, and DFT finished it. No distortion of lower symmetry was looked for, except any that an order of spins or orbitals brings, so the crystal may be unstable against one.", "The hull is built from a list of measured and predicted phases of these elements, in the same method. Most of those were relaxed by a learned potential and then loosely by DFT, which in a few left the potential's cell as it was.", "The energies of the metals with a U, and of O₂, F₂ and Cl₂, each have a shift that is fitted to measured formation enthalpies.", "The states at the Fermi level are averaged over about 0.1 eV.", "A label such as Sr1 counts that element's sites, in the structure's order.", "The formation energy is relative to fcc Sr (ferromagnetic in r²SCAN, unlike the real metal; the moments lower that metal by about 8 meV per Sr atom), Fe's fitted energy, hcp Ru and O₂'s fitted energy.", "Our list of phases has no other structure of this formula, so none was compared.", "The calculation leaves out spin–orbit coupling, which is strong on Ru, and can change or remove the moments, and with them the order and any gap.", "r²SCAN+U can choose the wrong magnetic order, or give one to a crystal that really has none."], "caution": "Some of these results are doubtful; see the notes after them.", "structure": {"cell": {"a": 8.734, "c": 12.608}, "sites": [["Sr", "4e", 0, 0, 0.3545], ["Sr", "16i", 0.0991, 0.2964, 0.145], ["Fe", "2a", 0, 0, 0], ["Ru", "8h", 0.1988, 0.5999, 0], ["O", "4c", 0, 0.5, 0], ["O", "4e", 0, 0, 0.1612], ["O", "8h", 0.1, 0.7963, 0], ["O", "8h", 0.2996, 0.399, 0], ["O", "16i", 0.1011, 0.2988, 0.3391]], "relaxed_in": "r²SCAN+U (U = 2.5 eV on Fe)", "before_relaxation": {"source": "a guess, made by putting other elements into another crystal's structure, and relaxing or resizing it with learned potentials", "space_group": "I4/m", "cell": {"a": 8.707, "c": 12.69}, "sites": [["Sr", "4e", 0, 0, 0.3542], ["Sr", "16i", 0.0975, 0.295, 0.1456], ["Fe", "2a", 0, 0, 0], ["Ru", "8h", 0.1998, 0.6003, 0], ["O", "4c", 0, 0.5, 0], ["O", "4e", 0, 0, 0.1628], ["O", "8h", 0.1008, 0.7985, 0], ["O", "8h", 0.3002, 0.3998, 0], ["O", "16i", 0.1017, 0.3004, 0.3394]]}}, "values": {"formation_energy_eV_per_atom": -2.485, "energy_above_hull_meV_per_atom": 0, "band_gap_eV": 0.0, "states_at_fermi_level_per_eV_per_atom": 0.1, "unenhanced_sommerfeld_coefficient_mJ_per_K2_per_mol_of_atoms": 0.23, "density_g_per_cm3": 5.72, "volume_Å3_per_atom": 13.74, "magnetic_order": "ferromagnetic", "kind_of_order_is_decided_in_this_method": false, "net_moment_μB_per_formula_unit": 14.0, "dimensions_of_bonding": 3, "is_polar": false, "nearest_neighbours_Å": {"Ru–O": 1.92, "Fe–O": 1.98, "Sr–O": 2.44}, "neighbours": {"Sr1 and Sr2": "9 O at 2.44 to 2.81 Å", "Fe": "6 O (4 at 1.98 and 2 at 2.03 Å) [FeO₆ octahedron]", "Ru": "6 O at 1.92 to 2.03 Å [RuO₆ octahedron]", "O1 and O4": "2 Ru at 1.94 to 1.96 Å (180° apart) and 4 Sr at 2.69 Å", "O2": "1 Fe at 2.03 Å and 5 Sr (1 at 2.44 and 4 at 2.74 Å)", "O3": "1 Ru at 1.92 Å, 1 Fe at 1.98 Å (Ru–O–Fe 179°) and 4 Sr (2 at 2.65 and 2 at 2.67 Å)", "O5": "1 Ru at 2.03 Å and 5 Sr (1 at 2.45 and 4 at 2.75 to 2.81 Å)"}, "shortest_distances_of_other_pairs_Å": {"Sr–Fe": 3.29, "Sr–Ru": 3.31, "Sr–Sr": 3.66, "Ru–Ru": 3.89, "Fe–Ru": 3.9}, "lowest_mixture_of_other_formulas": [{"formula": "Sr6FeRu2O12", "space_group": "C2/m", "share_of_atoms": 0.6, "formation_energy_eV_per_atom": -2.512, "structure_is_by_analogy": true}, {"formula": "Sr2RuO4", "space_group": "Cmce", "share_of_atoms": 0.4, "formation_energy_eV_per_atom": -2.441, "structure_is_by_analogy": true}], "energy_above_that_mixture_meV_per_atom": -1}, "notes_on_the_results": {"notes": ["Through its 9 O, Sr1 shares faces with 5 Sr and 4 Ru, edges with 4 Sr, and corners with 8 Sr and 1 Fe. Through its 9 O, Sr2 shares faces with 5 Sr, 1 Fe and 3 Ru, edges with 4 Sr, and corners with 8 Sr and 1 Ru. Through its 6 O, Fe shares faces with 8 Sr, and corners with 2 Sr and 4 Ru. Through its 6 O, Ru shares faces with 8 Sr, and corners with 2 Sr, 1 Fe and 3 Ru (Ru–O–Ru 180°).", "The relaxed crystal is itself among the listed phases, one built by analogy with a form of Sr₁₀CuRu₄O₂₀.", "The magnetic order is undecided, since the lowest states are too close to rank with confidence.", "Occupations of the d shells' natural orbitals, out of 1 for each spin, with U = 2.5 eV on Fe: Fe, majority 1.00 × 3, 0.98 × 2 and minority 0.28, 0.20, 0.16, 0.11 × 2.", "The electrons with a U may settle in several states, and this is the lowest that a search found in this cell.", "The crystal comes out as a metal with its U, which suits insulators: a U favours moments, and an order of charges or orbitals that would open a gap can be missed."]}, "run_times": {"relaxation_and_ground_state": ["The learned potential PET-OMat, first guess at the structure, which DFT may not use (35 atoms): 18 s on 4 vCPUs (AMD EPYC).", "r²SCAN+U single point, 27 runs: from 9 s (35 atoms, 3×3×3 k-mesh, spin-polarised) to 1.8 min (35 atoms, 4×4×4 k-mesh, spin-polarised, light settings) on 16 vCPUs (AMD EPYC), summing to 16 min.", "r²SCAN+U single point, 2 runs (35 atoms, 16 k-points, spin-polarised, light settings): 16 to 17 s each on 4 vCPUs (AMD EPYC).", "r²SCAN+U search for the lowest filling of the orbitals, 2 runs (35 atoms, 2×2×2 k-mesh, spin-polarised, light settings): 27 to 66 s each on 4 vCPUs (AMD EPYC).", "r²SCAN+U relaxation, 5 runs (spin-polarised): from 33 s (35 atoms, 4×4×4 k-mesh, 6 steps) to 2.0 min (35 atoms, 75 k-points, 6 steps) on 16 vCPUs (AMD EPYC), summing to 6.7 min.", "r²SCAN+U single point with band energies, 3 runs (35 atoms, 200 k-points, spin-polarised): from 44 s (bands at 15 k-points) to 92 s (bands at 80 k-points) on 16 vCPUs (AMD EPYC), summing to 3.4 min.", "Together these used 7.0 vCPU-hours."]}}